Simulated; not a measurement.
{"formula": "Co3Sn2S2", "space_group": "R-3m", "property": "vacancy", "of": {"defect": "S vacancy", "charge": 0}, "method": {"name": "r²SCAN supercell, relaxed in a fixed cell", "program": "dft", "known_error": "In 25 pure metals the vacancy's energy was 0.3 eV from the measured one on average and up to 1.1 eV off; no alloy or metallic compound was checked, and of magnetic compounds only two oxides, whose O vacancies were 0.3 and 0.9 eV too high."}, "notes": ["It is in a ferromagnetic supercell of 56 atoms that repeats every 10.7 Å.", "In the compound the chemical potential of S is at most its element's, and wherever it is lower, the vacancy costs less by as much.", "The values leave out spin–orbit coupling.", "The remaining notes are on the crystal's structure and ground state.", "r²SCAN can give a metal moments that are too large, or that the real one lacks, and can choose the wrong order.", "r²SCAN puts the magnetic metals Cr, Fe and Co too low in energy beside many of their compounds, so this crystal's energy above the hull may be too high."], "caution": "The crystal's structure or ground state is in some doubt; see the notes after the results.", "values": {"formation_energy_with_its_atom_put_in_its_element_eV": 2.6, "the_same_with_no_atom_moved_eV": 2.88, "element_as": "orthorhombic S₈ (space group Fddd)", "change_of_net_moment_muB": 0.1}, "structure": {"cell": {"a": 5.362, "c": 13.012}, "sites": [["Co", "9d", 0.5, 0, 0.5], ["Sn", "3a", 0, 0, 0], ["Sn", "3b", 0, 0, 0.5], ["S", "6c", 0, 0, 0.2805]], "relaxed_in": "r²SCAN", "starting_structure": "a measured one from the Crystallography Open Database"}, "ground_state": {"method": "r²SCAN", "program": "dft", "energy_above_hull_meV_per_atom": 20, "magnetic_order": "ferromagnetic", "kind_of_order_is_decided_in_this_method": false}, "notes_on_the_results": {"notes": ["Relaxing moves the nearest atoms: 3 Co by 0.04 Å inwards.", "A learned potential (PET-OMat) gave DFT its first guess, and found no other low minimum by pushing the atoms around this vacancy.", "The remaining notes are on the crystal's structure and ground state.", "The magnetic order is undecided, since the lowest states are too close to rank with confidence."]}, "run_times": {"this_property": ["The learned potential PET-OMat, relaxations of a supercell with a vacancy (55 atoms, 1 defect position): 27 s on 16 vCPUs (Intel Xeon).", "r²SCAN relaxation in a fixed cell, 2 runs (16 k-points, spin-polarised): 30 s (55 atoms, 5 steps) and 2.0 min (56 atoms, 4 steps) on 16 vCPUs.", "r²SCAN single point, 3 runs (spin-polarised): from 18 s (7 atoms, 12×12×12 k-mesh) to 2.1 min (55 atoms, 6×6×6 k-mesh) on 16 vCPUs, summing to 2.8 min.", "r²SCAN single point (7 atoms, 128 k-points, spin-polarised): 9 s on 4 vCPUs (Intel Xeon).", "Together these used 93 vCPU-minutes.", "Its runs, timed or not, include those on the perfect crystal, but not any shared ones behind its element's energy."]}}